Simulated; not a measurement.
{"formula": "MgPd2Zn", "space_group": "P4/mmm", "property": "relaxed structure and formation energy", "method": {"name": "r²SCAN", "program": "dft", "known_error": "On alloys and other crystals with few anions or none in our tests, it missed measured formation enthalpies by 0.05 eV per atom and volumes by 1.5% on average. Its competing phases and elements may have used one too. Put on one zero, their energies agreed within 0.13 meV per atom in nine of ten, but about one magnetic run in fifty ended in another state."}, "notes": ["The hull is built from a list of measured and predicted phases of these elements, in the same method. Most of those were relaxed by a learned potential and then loosely by DFT, which in a few left the potential's cell as it was.", "In our tests the cohesive energies of 22 transition metals missed by 0.4 eV per atom on average, and a compound carries its elements' errors in proportion.", "The states at the Fermi level are averaged over about 0.1 eV.", "The formation energy is relative to hcp Mg, fcc Pd (ferromagnetic in r²SCAN, unlike the real metal; the moments lower that metal by about 10 meV per Pd atom) and hcp Zn."], "structure": {"cell": {"a": 2.965, "c": 6.726}, "sites": [["Mg", "1a", 0, 0, 0], ["Pd", "2h", 0.5, 0.5, 0.2645], ["Zn", "1b", 0, 0, 0.5]], "relaxed_in": "r²SCAN", "before_relaxation": {"source": "a calculated one from the Open Quantum Materials Database", "space_group": "P4/mmm", "cell": {"a": 2.996, "c": 6.812}, "sites": [["Mg", "1a", 0, 0, 0], ["Pd", "2h", 0.5, 0.5, 0.2626], ["Zn", "1b", 0, 0, 0.5]]}}, "values": {"formation_energy_eV_per_atom": -0.657, "energy_above_hull_meV_per_atom": 14, "cohesive_energy_eV_per_atom": 3.5, "band_gap_eV": 0.0, "states_at_fermi_level_per_eV_per_atom": 0.23, "unenhanced_sommerfeld_coefficient_mJ_per_K2_per_mol_of_atoms": 0.54, "density_g_per_cm3": 8.5, "volume_Å3_per_atom": 14.78, "magnetic_order": "none", "dimensions_of_bonding": 3, "is_polar": false, "nearest_neighbours_Å": {"Pd–Zn": 2.63, "Mg–Pd": 2.75}, "neighbours": {"Mg": "8 Pd at 2.75 Å and 4 Mg at 2.97 Å", "Pd": "4 Zn at 2.63 Å, 4 Mg at 2.75 Å and 4 Pd at 2.97 Å", "Zn": "8 Pd at 2.63 Å and 4 Zn at 2.97 Å"}, "shortest_distances_of_other_pairs_Å": {"Mg–Zn": 3.36}, "lowest_mixture_of_other_formulas": [{"formula": "MgPd4Zn3", "space_group": "P4/mmm", "share_of_atoms": 0.667, "formation_energy_eV_per_atom": -0.634, "structure_is_from": "Alexandria"}, {"formula": "MgPd", "space_group": "Pm-3m", "share_of_atoms": 0.333, "formation_energy_eV_per_atom": -0.717, "structure_is_from": "the Materials Project"}], "energy_above_that_mixture_meV_per_atom": 5}, "notes_on_the_results": {"notes": ["DFT reaches this structure both by itself and after a learned potential has taken the relaxation's first steps. No distortion of lower symmetry was looked for, except any that an order of spins or orbitals brings, so the crystal may be unstable against one.", "The crystal lies 14 meV per atom above another structure of this formula, one from OQMD in space group P4/mmm too but with its atoms arranged differently. That structure has a formation energy of −0.670 eV per atom and 14.6 Å³ per atom, and is listed with 4 atoms in its primitive cell. On its own mesh of k-points, that structure's gap is zero in r²SCAN.", "No lower state came from starting with parallel spins."]}, "run_times": {"relaxation_and_ground_state": ["The learned potential PET-MAD, first guess at the structure, which DFT may not use (4 atoms): 12 s on 4 vCPUs (AMD EPYC).", "r²SCAN single point, 5 runs (4 atoms): from 6 s (144 k-points, spin-polarised) to 9 s (576 k-points, spin-polarised, light settings) on 4 vCPUs (AMD EPYC), summing to 37 s.", "r²SCAN relaxation, 3 runs (4 atoms): from 8 s (256 k-points, 4 steps) to 20 s (576 k-points, 13 steps) on 4 vCPUs (AMD EPYC), summing to 40 s.", "r²SCAN relaxation (4 atoms, 3,388 k-points, 8 steps): 13 s on 16 vCPUs (AMD EPYC).", "r²SCAN single point with band energies (4 atoms, 726 k-points, bands at 325 k-points): 14 s on 4 vCPUs (AMD EPYC).", "Together these used 10 vCPU-minutes."]}}